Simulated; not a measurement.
{"formula": "Y0.5Ca0.5PtGe2", "space_group": "Immm", "property": "random alloy", "of": {"alloy": "Y1-xCaxPtGe2", "x": 0.5}, "method": {"name": "r²SCAN on a special quasirandom cell of 64 atoms, at 0 K and without the entropy of mixing", "program": "The DFT code, and icet 4.0 for the arrangement", "known_error": "We have no test on such alloys, and in our tests on eight alloys of two metals, the mixing energy missed the measured or fitted one by 17 meV per atom on average, and by 48 in Cu–Au."}, "notes": ["Neither end member was found to have moments, and the cell was calculated without spin.", "Y is spread evenly over 2 kinds of site, though real atoms may prefer one.", "The formation energy is relative to fcc Ca, hcp Y (ferromagnetic in r²SCAN, unlike the real metal; the moments lower that metal by about 40 meV per Y atom), fcc Pt and diamond Ge."], "structure": {"cell": {"a": 4.357, "b": 8.785, "c": 16.3}, "sites": [[{"Y": 0.5, "Ca": 0.5}, "4g", 0, 0.2391, 0], [{"Y": 0.5, "Ca": 0.5}, "4i", 0, 0, 0.2017], ["Pt", "8l", 0, 0.2483, 0.3518], ["Ge", "4i", 0, 0, 0.4254], ["Ge", "4j", 0.5, 0, 0.0744], ["Ge", "8l", 0, 0.3499, 0.1995]], "relaxed_in": "r²SCAN", "starting_structure": "one between the relaxed YPtGe2 and CaPtGe2, both begun in the structure of YPtGe2, which is a calculated one from the Materials Project"}, "values": {"mixing_energy_meV_per_atom": -2.9, "interaction_parameter_eV_per_shared_site": -0.046, "formation_energy_eV_per_atom": -0.865, "density_g_per_cm3": 8.62, "volume_Å3_per_atom": 19.5, "volume_above_vegards_law_percent": 0.0}, "ground_state": {"method": "r²SCAN", "program": "dft", "energy_above_hull_meV_per_atom": 0}, "notes_on_the_results": {"notes": ["By a learned potential, YPtGe2 would distort in this structure and gain 4 meV per atom. Its energy and volume leave that out, while the alloy's cell was free to distort, so the mixing energy may be too low, and the departure from Vegard's law may be the distortion's.", "The mixing energy takes the end members on the cell's own k-points, and would be −2.7 meV per atom with them on their usual meshes. In our tests on small cells of metals, the k-points left errors of up to 4 meV per atom in the mixing energy.", "The structure is the supercell's average, in YPtGe2's symmetry, and the atoms lie up to 0.09 Å from its sites. A learned potential took the relaxation's first steps, and DFT finished it."]}, "run_times": {"this_property": ["r²SCAN single point, 2 runs (16 atoms): 16 s (135 k-points, light settings) and 19 s (40 k-points, spin-polarised) on 4 vCPUs (AMD EPYC).", "r²SCAN single point, 3 runs (16 atoms): from 10 s (135 k-points, spin-polarised, light settings) to 13 s (288 k-points) on 16 vCPUs (AMD EPYC), summing to 35 s.", "r²SCAN relaxation, 2 runs (16 atoms): 22 s (135 k-points, 7 steps) and 27 s (288 k-points, 5 steps) on 16 vCPUs (AMD EPYC).", "r²SCAN single point with band energies (16 atoms, 135 k-points, bands at 123 k-points): 16 s on 16 vCPUs (AMD EPYC).", "r²SCAN single point with density of states (16 atoms, 80 k-points, 640-point k-mesh for the density of states): 12 s on 16 vCPUs (AMD EPYC).", "r²SCAN+SOC single point with density of states (16 atoms, 80 k-points, 640-point k-mesh for the density of states): 68 s on 16 vCPUs (AMD EPYC).", "The learned potential PET-MAD, first guess at the structure, which DFT may not use (16 atoms): 13 s on 4 vCPUs (AMD EPYC).", "r²SCAN single point, 2 runs (16 atoms): 18 s (120 k-points, light settings) and 26 s (45 k-points, spin-polarised) on 4 vCPUs (AMD EPYC).", "r²SCAN single point, 5 runs: from 14 s (16 atoms, 288 k-points) to 3.2 min (64 atoms, 90 k-points) on 16 vCPUs (AMD EPYC), summing to 5.0 min.", "r²SCAN relaxation, 3 runs: from 15 s (16 atoms, 135 k-points, 5 steps) to 5.2 min (64 atoms, 36 k-points, 7 steps) on 16 vCPUs (AMD EPYC), summing to 5.7 min.", "r²SCAN single point with band energies (16 atoms, 135 k-points, bands at 123 k-points): 22 s on 16 vCPUs (AMD EPYC).", "The learned potential PET-MAD, relaxations of the shaken end members, with the choice of their supercell (64 atoms): 55 s on 4 vCPUs (AMD EPYC).", "icet and the learned potential PET-MAD, search for a special quasirandom structure, and its relaxation to start DFT from (64 atoms): 57 s on 4 vCPUs (AMD EPYC).", "Together these used 4.0 vCPU-hours.", "Of these, the runs added for a random alloy's supercell (methods run: r²SCAN, a learned potential) used 3.6 vCPU-hours.", "A calculation may also rest on runs that weren't added for it.", "Its runs, timed or not, include those on its pure end members."]}}